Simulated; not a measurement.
{"formula": "LiY2AgS4", "space_group": "P2/m", "property": "effective masses", "method": {"name": "r²SCAN without spin–orbit coupling or phonons, as the bare bands' conductivity masses, averaged over each edge's carriers at 300 K", "program": "The DFT code and BoltzTraP2 26.3.1", "known_error": "In our tests against HSE06 with spin–orbit coupling, r²SCAN's mean masses were 8% off for the electrons of 12 semiconductors and 13% off for the holes of nine, which were mostly too light."}, "notes": ["A carrier's mass is the harmonic mean over directions.", "The distance to the next band is the least at one k-point, among the states within 0.1 eV of the edge.", "Coordinates of k are in the reciprocal axes of the conventional cell.", "The remaining notes are on the crystal's structure and ground state.", "r²SCAN puts Cu's and Ag's filled d levels too high, so such a compound's gap is typically 0.6 to 1.1 eV too narrow, and can close."], "structure": {"cell": {"a": 6.616, "b": 3.959, "c": 6.854, "beta": 110.28}, "sites": [["Li", "1a", 0, 0, 0], ["Ag", "1f", 0, 0.5, 0.5], ["Y", "1e", 0.5, 0.5, 0], ["Y", "1g", 0.5, 0, 0.5], ["S", "2m", 0.2562, 0, 0.7552], ["S", "2n", 0.2559, 0.5, 0.2483]], "relaxed_in": "r²SCAN", "starting_structure": "a calculated one from the Alexandria database"}, "values": {"electron_mass_mₑ": 0.73, "electron_masses_by_direction_mₑ": {"along b": 0.53, "at 17° from the normal to the ab plane": 0.74, "at 17° from a": 1.1}, "electron_density_of_states_mass_mₑ": 1.1, "effective_density_of_conduction_states_at_300_K_per_cm3": 2.9e+19, "conduction_bottom_at": "Γ", "distance_to_the_next_conduction_band_eV": 0.05, "hole_mass_mₑ": 0.65, "hole_masses_by_direction_mₑ": {"at 12° from [10−1]": 0.32, "along b": 1.2, "at 10° from [101]": 1.6}, "hole_density_of_states_mass_mₑ": 0.87, "effective_density_of_valence_states_at_300_K_per_cm3": 2.1e+19, "valence_top_at": "zone-boundary point k = (0, 0, 0.5)", "distance_to_the_next_valence_band_eV": 0.21}, "ground_state": {"method": "r²SCAN", "program": "dft", "energy_above_hull_meV_per_atom": 20, "magnetic_order": "none"}, "run_times": {"this_property": ["r²SCAN single point with band energies (8 atoms, 54 k-points, bands at 99 k-points): 11 s on 4 vCPUs (Intel Xeon).", "r²SCAN single point with band energies, 4 runs (8 atoms, 54 k-points): from 4 s (bands at 298 k-points) to 7 s (bands at 320 k-points) on 16 vCPUs, summing to 21 s.", "BoltzTraP2, band interpolation and Boltzmann transport (8 atoms, 4 bands, 616 irreducible k-points): 5 s on 4 vCPUs (AMD EPYC).", "Together these used 6.7 vCPU-minutes."]}}